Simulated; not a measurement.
{"formula": "BaGa2SiS6", "space_group": "P1", "property": "Seebeck coefficient against doping and temperature", "of": {"carriers": "holes"}, "method": {"name": "Boltzmann equation at a constant relaxation time, on HSE06's bands with spin–orbit coupling, as our own script fitted them to its levels and r²SCAN's", "program": "The DFT code and BoltzTraP2 26.3.1", "known_error": "In our only tests with gaps over 1 eV in r²SCAN, on three oxides and TiCoSb, whose gaps reach 2.2 eV, it fell short of all 14 measured coefficients, typically by a third."}, "notes": ["BoltzTraP2 interpolated the bands from 540 k-points that symmetry leaves distinct, and misses further points near the edges by about 1 meV.", "Each mass is that of one parabolic band with as many holes and the same conductivity or Seebeck coefficient.", "The values without an axis are for grains of all orientations side by side. In so low a symmetry the axes are the conductivity's principal ones, which are found anew at each doping and temperature.", "While one sign of carrier conducts, the coefficient depends on how the relaxation time changes with energy, and not on its length. The second set of values has scattering in proportion to the density of states, which in doped crystals missed measurements by more, nearly always falling short, and sometimes had the wrong sign.", "Doping only moves the Fermi level in the static crystal's bands, which is crude at 10²¹ per cm³. Phonon drag and polarons are left out, and whether the crystal can be so doped or so heated isn't calculated.", "The remaining notes are on the crystal's structure and ground state.", "The gap in r²SCAN is typically 20 to 30% too narrow, by our tests."], "caution": "Some of these results are doubtful; see the notes after them.", "values": {"net_doping_per_cm3": [1e+18, 1e+19, 1e+20, 1e+21], "seebeck_coefficient_microvolt_per_K": {"300 K": [694, 496, 301, 121], "600 K": [764, 566, 368, 173], "900 K": [799, 600, 402, 204]}, "seebeck_coefficient_with_scattering_by_density_of_states_microvolt_per_K": {"300 K": [613, 416, 227, 79], "600 K": [721, 523, 326, 143], "900 K": [771, 572, 375, 183]}, "seebeck_coefficient_by_axis_microvolt_per_K": {"best conducting": {"300 K": [697, 499, 303, 120], "600 K": [759, 561, 362, 165], "900 K": [787, 588, 390, 190]}, "second": {"300 K": [696, 498, 303, 129], "600 K": [777, 578, 381, 188], "900 K": [816, 618, 419, 223]}, "third": {"300 K": [681, 483, 290, 117], "600 K": [771, 573, 375, 186], "900 K": [821, 623, 425, 232]}}, "conductivity_over_relaxation_time_1e18_per_ohm_m_s": {"300 K": [0.015, 0.15, 1.5, 12], "600 K": [0.011, 0.11, 1.0, 9.2], "900 K": [0.0081, 0.08, 0.8, 7.3]}, "conductivity_over_relaxation_time_by_axis_1e18_per_ohm_m_s": {"best conducting": {"300 K": [0.03, 0.3, 2.9, 25], "600 K": [0.02, 0.2, 2.0, 18], "900 K": [0.015, 0.15, 1.5, 13]}, "second": {"300 K": [0.0087, 0.087, 0.85, 7.0], "600 K": [0.0063, 0.063, 0.63, 5.7], "900 K": [0.0052, 0.052, 0.52, 4.9]}, "third": {"300 K": [0.0073, 0.073, 0.7, 5.4], "600 K": [0.0048, 0.048, 0.48, 4.2], "900 K": [0.004, 0.04, 0.39, 3.7]}}, "fermi_level_below_the_valence_band_top_eV": {"300 K": [-0.14, -0.08, -0.02, 0.06], "600 K": [-0.35, -0.23, -0.11, 0.02], "900 K": [-0.58, -0.4, -0.22, -0.03]}, "conductivity_mass_in_electron_masses": {"300 K": [1.8, 1.8, 1.9, 2.3], "600 K": [2.7, 2.7, 2.7, 3.1], "900 K": [3.5, 3.5, 3.5, 3.9]}, "seebeck_mass_in_electron_masses": {"300 K": [4.7, 4.7, 4.8, 4.6], "600 K": [4.1, 4.1, 4.1, 3.8], "900 K": [3.5, 3.5, 3.5, 3.3]}, "highest_power_factor_over_relaxation_time_1e10_W_per_m_K2_s": {"300 K": 20, "600 K": 28, "900 K": 30}, "doping_at_that_power_factor_per_cm3": {"300 K": 5e+20, "600 K": 8e+20, "900 K": 1e+21}, "seebeck_coefficient_at_that_power_factor_microvolt_per_K": {"300 K": 169, "600 K": 189, "900 K": 204}, "gap_of_these_bands_eV": 3.84}, "structure": {"cell": {"a": 6.167, "b": 6.251, "c": 6.412, "alpha": 99.25, "beta": 104.03, "gamma": 98.06}, "sites": [["Ba", "1a", 0, 0, 0], ["Ga", "1a", 0.5269, 0.3882, 0.8246], ["Ga", "1a", 0.7881, 0.527, 0.418], ["Si", "1a", 0.3709, 0.8157, 0.5566], ["S", "1a", 0.1132, 0.5954, 0.2998], ["S", "1a", 0.2443, 0.1177, 0.5805], ["S", "1a", 0.4237, 0.7284, 0.8695], ["S", "1a", 0.5669, 0.2587, 0.1388], ["S", "1a", 0.6794, 0.8636, 0.4655], ["S", "1a", 0.8668, 0.4395, 0.7527]], "relaxed_in": "r²SCAN", "starting_structure": "a calculated one from the Materials Project"}, "ground_state": {"method": "r²SCAN", "program": "dft", "energy_above_hull_meV_per_atom": 0, "magnetic_order": "none"}, "notes_on_the_results": {"notes": ["The bands are r²SCAN's, corrected by a fit to HSE06's own levels at 58 k-points. Near the edges the fit misses a point that is left out of it by about 5 meV, on average.", "The bands have a gap of 3.84 eV, against a gap of 3.25 eV in r²SCAN with spin–orbit coupling.", "Within 0.3 eV of their top, the valence bands have maxima at a point near k = (0.27, 0.28, 0.23) (2 valleys), at Γ (one valley, 0.01 eV lower), at the zone-boundary point k = (0, 0.5, 0) (one valley, 0.17 eV lower), at a point near k = (0.38, 0.1, 0.13) (2 valleys, 0.17 eV lower) and further off at other points. Here k is in the reciprocal axes of the conventional cell. Valleys with a barrier of under 15 meV between them count as one.", "The highest power factor is sought among the dopings of 10¹⁷ to 10²¹ per cm³ that give the coefficient the carriers' own sign, and leave the Fermi level within 0.5 eV of the gap. At 900 K it is still rising at one of those limits."]}, "run_times": {"this_property": ["r²SCAN+SOC single point with band energies, 7 runs (10 atoms, 48 k-points): from 12 s (bands at 10 k-points) to 62 s (bands at 169 k-points) on 16 vCPUs (AMD EPYC), summing to 4.1 min.", "Gaussian-process model of a hybrid's correction to the bands, 3 runs: 4 to 7 s each on 4 vCPUs (AMD EPYC), summing to 17 s.", "HSE06+SOC single point with band energies, 2 runs (10 atoms, 18 k-points, light settings): 2.0 min (bands at 20 k-points) and 2.7 min (bands at 28 k-points) on 16 vCPUs (AMD EPYC).", "BoltzTraP2, band interpolation and Boltzmann transport (10 atoms, 20 bands, 540 irreducible k-points): 11 s on 4 vCPUs (AMD EPYC).", "BoltzTraP2, band interpolation and search for valleys (10 atoms, 20 bands, 540 irreducible k-points): 6 s on 4 vCPUs (AMD EPYC).", "Together these used 2.4 vCPU-hours."]}}